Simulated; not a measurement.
{"formula": "LiInGe", "space_group": "F-43m", "property": "plasma frequency and Fermi velocity", "method": {"name": "r²SCAN", "program": "The DFT code and BoltzTraP2 26.3.1", "known_error": "In our tests on 28 metals, its plasma frequencies missed the measured ones by 13% in the median and were mostly too high, most of all in the magnets Fe and FeSn, at 1.7 and 2.6 times the measured."}, "caution": "Some of these results are doubtful; see the notes after them.", "structure": {"cell": {"a": 6.319}, "sites": [["Li", "4a", 0, 0, 0], ["In", "4b", 0.5, 0.5, 0.5], ["Ge", "4c", 0.25, 0.25, 0.25]], "relaxed_in": "r²SCAN", "starting_structure": "a calculated one from the Materials Project"}, "values": {"plasma_frequency_eV": null, "rms_fermi_velocity_1e5_m_per_s": null, "resistivity_times_mean_free_path_1e-16_ohm_m2": null}, "ground_state": {"method": "r²SCAN", "program": "dft", "energy_above_hull_meV_per_atom": 0, "magnetic_order": "none"}, "notes_on_the_results": {"notes": ["BoltzTraP2 interpolated the bands from 680 irreducible k-points. The sums over the Fermi surface are at 300 K, without spin–orbit coupling. The plasma frequency is Drude's, unscreened. All electrons are taken to have one mean free path λ, which isn't calculated. Correlations that make electrons heavier are left out. The figures below failed a check, so they are only a guide, and aren't given as values.", "The plasma frequency is 0.17 eV in all directions. The root-mean-square velocity is 6.26 × 10⁵ m/s.", "The resistivity times λ is 14000 × 10⁻¹⁶ Ω m² in all directions. A product of over 999 isn't given as a value, since it is only rough, and the k-mesh's noise can make it far too low.", "With under 0.02 states per eV and atom at the Fermi level the sums are unsure, since the k-meshes may miss or misjudge such small pockets of carriers. The valence and conduction bands overlap by next to nothing, if at all, so the number of carriers depends strongly on the temperature.", "A plasma frequency under 0.2 eV may be mostly the k-mesh's noise.", "The remaining notes are on the crystal's structure and ground state.", "Learned potentials relaxed some other structures of this formula and put them higher, and DFT didn't calculate them, so one may still be lower.", "The ground state's bands, in r²SCAN, touch or overlap only slightly, and that functional can close a real gap."]}, "run_times": {"this_property": ["r²SCAN single point with band energies, 7 runs (3 atoms, 9×9×9 k-mesh): from 4 s (bands at 320 k-points) to 12 s (bands at 680 k-points) on 4 vCPUs (AMD EPYC), summing to 47 s.", "BoltzTraP2, band interpolation and Boltzmann transport, 4 runs (3 atoms, 4 bands): from 7 s (56 irreducible k-points) to 11 s (680 irreducible k-points) on 4 vCPUs (AMD EPYC), summing to 33 s.", "Together these used 5.3 vCPU-minutes."]}}